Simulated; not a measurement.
{"formula": "NbNi8RhAl2", "space_group": "P4/mmm", "property": "orbital make-up of the electronic states", "method": {"name": "r²SCAN, with Löwdin's projections of the states", "program": "our DFT code", "known_error": "In our tests on 61 crystals, our DFT code and VASP agreed within 0.05 eV on a centre and 1 point on a share nine times in ten, but another choice of orbitals often changes a share by 10 to 60% of itself, and typically moves a centre by 0.1 eV, or by 0.3 for an early metal's d and 0.7 for a metal's p."}, "notes": ["Our DFT code projects the states on free atoms' orbitals, made orthogonal by Löwdin's method, and our own script averages over energy, so counts and shares are approximate.", "A shell's centre is the mean energy of the middle 80% of its filled states, over all its element's atoms, and its marks are the means around their 10% and 90% points. Its count includes its share of the bonds, so a formally empty shell has one too.", "Energies are from the Fermi level, and states are counted down to −12 eV, or −17 for Nb 4d and Al 3p. A shell may have gaps between its marks, so its centre is a mean and needn't be a level. Weight in a distant band can pull a mark far out, and the centre too.", "Densities of states are of both spins, and are converged to about 5%, except beside narrow peaks and in dips. Those at the Fermi level are averaged over about 0.1 eV, so beside a steep edge they take in its tail.", "The rest of the states lies in shells that aren't named, such as most elements' outer s, or in no orbital, as between the atoms. Most metals' empty p shells aren't projected on, so their neighbours' counts and shares take in part of that weight."], "caution": "The crystal's structure or ground state is in some doubt; see the notes after the results.", "structure": {"cell": {"a": 3.623, "c": 10.64}, "sites": [["Nb", "1a", 0, 0, 0], ["Ni", "2e", 0, 0.5, 0.5], ["Ni", "2h", 0.5, 0.5, 0.3404], ["Ni", "4i", 0, 0.5, 0.1792], ["Rh", "1c", 0.5, 0.5, 0], ["Al", "2g", 0, 0, 0.341]], "relaxed_in": "r²SCAN", "starting_structure": "a calculated one, made by putting other elements into a structure from the Materials Project or the Crystallography Open Database and relaxing it with the learned potential PET-OMat"}, "values": {"filled_shells": {"Nb 4d": {"electrons_per_atom": 4.2, "centre_eV": -3.6, "lower_mark_eV": -5.7, "upper_mark_eV": -1.2}, "Ni 3d": {"electrons_per_atom": 8.8, "centre_eV": -2.02, "lower_mark_eV": -3.8, "upper_mark_eV": -0.7}, "Rh 4d": {"electrons_per_atom": 8.3, "centre_eV": -3.5, "lower_mark_eV": -5.3, "upper_mark_eV": -1.0}, "Al 3p": {"electrons_per_atom": 2.4, "centre_eV": -4.29, "lower_mark_eV": -7.2, "upper_mark_eV": -1.7}}, "states_at_the_fermi_level_per_eV_per_atom": 0.65, "mean_states_per_eV_per_atom_in_ranges_from_the_fermi_level": {"−1.5 to 0 eV": 1.66, "−0.3 to 0 eV": 0.6, "0 to 0.3 eV": 0.47, "0 to 1.5 eV": 0.53}, "shares_at_the_fermi_level_percent": {"Ni 3d": 83, "Rh 4d": 5, "Nb 4d": 3, "Al 3p": 2, "the rest": 6}, "states_at_the_fermi_level_per_eV_per_atom_of_its_element": {"Nb 4d": 0.24, "Ni 3d": 0.81, "Rh 4d": 0.4, "Al 3p": 0.086}}, "ground_state": {"method": "r²SCAN", "program": "our DFT code", "energy_above_hull_meV_per_atom": 34, "magnetic_order": "ferromagnetic", "kind_of_order_is_decided_in_this_method": false}, "notes_on_the_results": {"notes": ["Within 1.5 eV of the Fermi level the density of states, per eV and atom and averaged over about 0.1 eV, is highest (2.52) at −1.35 eV. Within 1.5 eV of the Fermi level it is lowest (0.31) at +0.35 eV.", "The remaining notes are on the crystal's structure and ground state.", "The magnetic order is undecided, since the lowest states are too close to rank with confidence. DFT often gives a metal weak moments that the real one lacks, so this one's may not be real."]}, "run_times": {"this_property": ["Our DFT code, r²SCAN single point with density of states (12 atoms, 400 k-points, 2,268-point k-mesh for the density of states, spin-polarised): 42 s on 16 vCPUs (AMD EPYC)."]}}